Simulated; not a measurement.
{"formula": "Ca3Au6Zn5", "space_group": "Pmmn", "property": "Mössbauer parameters", "of": {"nucleus": "197Au"}, "method": {"name": "r²SCAN", "program": "dft", "known_error": "Those of linear gold(I) were 11 to 38% too small, and those of square-planar gold(III) up to 1.9 mm/s off, most of all where the measured one is near zero."}, "notes": ["Spin–orbit coupling is left out, which can move the gradients at and beside Au. In our tests it moved some heavy elements' by next to nothing, and Bi's in Bi₂Se₃ by over half.", "Where the asymmetry is near 1, the signs and Vzz's axis say little.", "The line was fitted to shifts from −1.47 to +2.45 mm/s, so one outside that range may be further off."], "caution": "Some of these results are doubtful; see the notes after them.", "structure": {"origin_choice": 2, "cell": {"a": 4.454, "b": 13.365, "c": 9.098}, "sites": [["Ca", "2a", 0.25, 0.25, 0.2451], ["Ca", "4e", 0.25, 0.551, 0.2492], ["Au", "2b", 0.25, 0.75, 0.0529], ["Au", "2b", 0.25, 0.75, 0.4295], ["Au", "4e", 0.25, 0.1163, 0.9669], ["Au", "4e", 0.25, 0.5788, 0.6162], ["Zn", "2a", 0.25, 0.25, 0.7474], ["Zn", "4e", 0.25, 0.1179, 0.5327], ["Zn", "4e", 0.25, 0.578, 0.898]], "relaxed_in": "r²SCAN", "starting_structure": "a calculated one from the Alexandria database"}, "values": {"sites": {"Au1": {"isomer_shift_mm_per_s": null, "quadrupole_splitting_mm_per_s": 2.06, "Vzz_1e21_V_per_m2": 19.3, "asymmetry": 0.19, "Vzz_axis": "along c"}, "Au2": {"isomer_shift_mm_per_s": null, "quadrupole_splitting_mm_per_s": 1.04, "Vzz_1e21_V_per_m2": 8.68, "asymmetry": 0.93, "Vzz_axis": "along c"}, "Au3": {"isomer_shift_mm_per_s": null, "quadrupole_splitting_mm_per_s": 2.3, "Vzz_1e21_V_per_m2": 20.6, "asymmetry": 0.57, "Vzz_axis": "at 70° to its shortest bond (to Zn)"}, "Au4": {"isomer_shift_mm_per_s": null, "quadrupole_splitting_mm_per_s": -1.69, "Vzz_1e21_V_per_m2": -15.8, "asymmetry": 0.18, "Vzz_axis": "at 30° to its shortest bond (to Zn)"}}}, "ground_state": {"method": "r²SCAN", "program": "dft", "energy_above_hull_meV_per_atom": 18, "magnetic_order": "none"}, "notes_on_the_results": {"notes": ["The parameters are for atoms at rest. Velocities are for the γ ray of 77.3 keV. The splitting has the sign of eQVzz, for the ground level's tabulated quadrupole moment Q of +547 mb (Stone, IAEA, INDC(NDS)-0833, 2021). A site's number counts its element's sites in the structure's order.", "At Au1 the isomer shift comes out as +2.58 mm/s.", "At Au2 the isomer shift comes out as +2.92 mm/s.", "At Au2, a coarser mesh of k-points changes the quadrupole splitting by 0.05 mm/s.", "At Au3 the isomer shift comes out as +4.78 mm/s.", "At Au4 the isomer shift comes out as +4.52 mm/s.", "By Löwdin's projections in the DFT code, Au1's d orbitals hold 9.76 electrons, and dxy + dx²−y² − (dxz + dyz)/2 − dz² is −0.03, with z along the axis of Vzz; Au3's d orbitals hold 9.74 electrons, and dxy + dx²−y² − (dxz + dyz)/2 − dz² is −0.01, with z along the axis of Vzz; Au4's d orbitals hold 9.74 electrons, and dxy + dx²−y² − (dxz + dyz)/2 − dz² is +0.01, with z along the axis of Vzz. These counts move charge from anions to cations, so they compare only between sites with like neighbours, and to about 0.03 electron. A positive imbalance makes Vzz more positive, but uneven p orbitals, which aren't counted, often outweigh it.", "The isomer shift is against a source in Pt, from the density at the nucleus by a straight line that is fitted to the measured shifts of 12 sites. It misses those by nearly a fifth of their range, so the shift isn't given as a value."]}, "run_times": {"this_property": ["r²SCAN single point with electric field gradients (28 atoms, 192 k-points): 84 s on 4 vCPUs (Intel Xeon).", "r²SCAN single point with electric field gradients on a coarser k-mesh as a check (28 atoms, 135 k-points): 78 s on 4 vCPUs (Intel Xeon).", "r²SCAN single point (28 atoms, 162 k-points): 75 s on 16 vCPUs (Intel Xeon).", "Together these used 31 vCPU-minutes."]}}